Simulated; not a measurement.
{"material": "amorphous Ga₈₇Zn₇Sn₆ oxide", "family": "amorphous oxide semiconductors", "design": {"base": "Ga", "second": "Sn", "second_percent": 6, "third": "Zn", "third_percent": 7, "fourth": null, "fourth_percent": 0}, "nominal_atomic_percent": {"Ga": 34.87, "O": 59.92, "Sn": 2.4, "Zn": 2.81}, "method": "One cell of this glass, which learned potentials quenched from the melt and DFT then relaxed. One cell's values scatter about the glass's. Springs kept the hot anions from pairing. So fast a quench leaves more disorder than a real glass has, and the composition may really crystallise or unmix. VASP then calculated the cells in r²SCAN+rVV10 at one k-point, without spin. A cell counts as relaxed if no force is over 0.15 eV/Å. A learned potential proposes how the ions follow a strain or a field, and directions in which it slides are pinned. That can leave one cell's modulus a fifth too high. The moduli are Voigt's averages, an upper bound. Neighbours are counted within 1.32 times the cation's usual distance to its three nearest anions, and their means are over the cations. The mean bond length averages each kind of bond's median. The formation energy is from the elements' crystals and molecules, whose runs had their own cutoff and k-meshes, with no correction. The electrons' responses are plain r²SCAN's. The spectrum is of independent electrons on a finer mesh, with the empty bands raised by HSE06's shift. Tauc's line is fitted where α is 30,000 to 200,000 per cm, and no gap is given where it ends well below the cells' lowest transitions. The index is at 633 nm, from ε∞ in a finite field, with that spectrum's dispersion.", "check_against_measurements": {"summary": "Against measurements on dense films and bulk glasses of oxides and oxynitrides, this method's mean error, and its root-mean-square error in a change, were: density 1% low and 5% (45 cases); Young's modulus 18% low and 21% (29 cases); index 1% high and 3% (34 cases); dielectric constant κ 3% low and 37% (76 cases); Tauc gap 13% low and 23% (31 cases, and 1 with no value). Over amorphous materials of all sorts, they were 1% high and 2% for 50 bond lengths, and 1% high and 13% for 53 coordination numbers. No formation energy or thermal conductivity was compared.", "properties": {"density": {"bar": "met", "least_change_taken_as_resolved": "12%"}, "Young's modulus": {"bar": "missed, with an error in a change of 21% (23% among films), against a bar of 11% and 64% for predicting no change", "least_change_taken_as_resolved": "26%"}, "refractive index": {"bar": "missed, with an error in a change of 4.1% among films, against a bar of 3.5% and 19% for predicting no change", "least_change_taken_as_resolved": "7%"}, "dielectric constant κ": {"bar": "missed, with an error in a change of 37% (45% among films), against a bar of 15% and 90% for predicting no change", "least_change_taken_as_resolved": "57%"}, "mean bond length": {"bar": "missed, with an error in a change of 2.7% among films, against a bar of 2% and 22% for predicting no change", "least_change_taken_as_resolved": "4%"}, "mean coordination number": {"bar": "missed, with an error in a change of 13% (15% among films), against a bar of 10% and 69% for predicting no change", "least_change_taken_as_resolved": "17%"}}}, "atoms_in_the_cell": {"Ga": 34, "O": 58, "Sn": 2, "Zn": 3}, "density_g_per_cm3": 5.383, "youngs_modulus_gpa": 113.806, "mean_coordination": 4.692, "mean_bond_length_angstrom": 1.912, "formation_energy_ev_per_atom": -1.953, "static_dielectric_constant": 11.927, "refractive_index": 1.911, "bulk_modulus_gpa": 104.817, "shear_modulus_gpa": 43.14, "electronic_dielectric_constant": 3.538, "hse06_gap_between_levels_at_gamma_ev": 3.168, "failures": [], "structure_from_the_learned_potential": {"cubic_cell_side_angstrom": 10.504, "positions_angstrom": {"Ga": [[6.875, 7.734, 0.952], [0.683, 8.417, 1.753], [10.102, 1.143, 8.536], [5.887, 4.006, 6.39], [2.483, 0.083, 2.934], [7.48, 2.006, 2.76], [3.806, 2.461, 4.921], [3.369, 3.615, 7.977], [5.515, 9.697, 9.346], [4.338, 6.139, 10.178], [1.957, 7.916, 5.004], [10.008, 9.408, 6.094], [3.563, 3.161, 0.667], [3.484, 5.069, 4.01], [6.026, 2.525, 9.436], [9.615, 0.239, 3.112], [9.001, 4.841, 2.054], [8.384, 10.1, 0.439], [0.325, 3.23, 0.647], [5.096, 0.629, 1.431], [4.632, 8.408, 6.688], [0.884, 2.7, 3.802], [1.81, 6.267, 7.418], [0.582, 3.306, 6.542], [8.448, 3.823, 8.295], [2.269, 0.503, 6.396], [0.313, 5.763, 4.483], [5.178, 0.957, 6.8], [3.469, 8.668, 0.783], [7.97, 1.594, 5.856], [7.763, 9.788, 7.676], [1.631, 5.91, 10.416], [6.047, 6.61, 4.678], [8.602, 7.873, 3.476]], "O": [[6.967, 8.325, 2.684], [0.554, 6.877, 5.946], [5.24, 3.693, 8.163], [3.114, 2.479, 9.464], [4.712, 4.664, 0.642], [8.648, 1.586, 4.167], [1.118, 1.863, 5.576], [6.087, 8.638, 7.949], [9.357, 0.58, 6.792], [1.741, 8.779, 3.272], [9.697, 6.307, 3.115], [7.705, 3.282, 6.652], [2.948, 6.933, 0.733], [5.213, 8.257, 4.953], [0.806, 0.972, 3.007], [8.212, 8.206, 10.208], [7.718, 2.994, 9.683], [5.277, 7.68, 0.022], [0.268, 6.92, 0.81], [7.65, 6.025, 1.101], [8.893, 8.425, 7.189], [3.091, 7.35, 6.505], [9.666, 4.634, 0.233], [7.853, 6.891, 4.832], [7.517, 3.816, 2.633], [6.424, 10.019, 0.447], [3.781, 9.868, 9.866], [4.163, 9.64, 2.21], [4.149, 4.284, 5.544], [5.673, 2.264, 5.479], [10.495, 4.053, 4.957], [9.35, 9.336, 4.371], [10.1, 2.98, 8.045], [6.007, 0.918, 3.015], [3.186, 5.598, 8.876], [1.902, 4.413, 7.125], [2.086, 6.224, 3.971], [3.452, 2.031, 6.81], [8.437, 5.67, 8.325], [0.654, 6.42, 8.89], [8.588, 0.994, 1.658], [0.37, 1.602, 10.337], [1.925, 4.201, 0.627], [2.737, 3.36, 3.562], [6.862, 0.136, 6.264], [1.31, 9.469, 5.888], [5.813, 0.899, 8.563], [6.158, 5.846, 6.385], [1.338, 0.45, 8.202], [5.1, 5.742, 3.346], [3.93, 10.076, 6.894], [5.347, 2.261, 0.634], [9.511, 9.18, 1.884], [10.352, 3.476, 2.414], [8.663, 0.11, 9.182], [1.74, 9.57, 0.753], [3.061, 1.378, 1.375], [3.321, 0.685, 4.478]], "Sn": [[9.295, 6.503, 9.931], [2.202, 0.708, 10.024]], "Zn": [[5.711, 9.6, 3.69], [7.95, 6.736, 6.777], [6.124, 4.86, 1.88]]}}, "structure_relaxed_by_dft": {"cubic_cell_side_angstrom": 10.481, "positions_angstrom": {"Ga": [[6.849, 7.753, 0.949], [0.673, 8.389, 1.754], [10.082, 1.14, 8.513], [5.886, 4.022, 6.387], [2.488, 0.078, 2.935], [7.463, 2.023, 2.753], [3.822, 2.452, 4.9], [3.357, 3.617, 7.969], [5.513, 9.665, 9.326], [4.326, 6.118, 10.143], [1.965, 7.893, 4.988], [9.999, 9.386, 6.088], [3.546, 3.142, 0.697], [3.475, 5.056, 3.98], [6.014, 2.527, 9.432], [9.593, 0.253, 3.107], [8.981, 4.849, 2.037], [8.38, 10.089, 0.44], [0.297, 3.203, 0.641], [5.088, 0.608, 1.437], [4.638, 8.357, 6.688], [0.881, 2.697, 3.788], [1.789, 6.249, 7.388], [0.564, 3.29, 6.523], [8.439, 3.826, 8.309], [2.284, 0.495, 6.387], [0.291, 5.755, 4.47], [5.174, 0.945, 6.787], [3.459, 8.633, 0.783], [7.928, 1.604, 5.838], [7.752, 9.762, 7.659], [1.611, 5.872, 10.389], [6.035, 6.608, 4.65], [8.58, 7.869, 3.467]], "O": [[6.929, 8.308, 2.699], [0.536, 6.877, 5.93], [5.237, 3.699, 8.159], [3.11, 2.464, 9.452], [4.707, 4.64, 0.624], [8.638, 1.6, 4.158], [1.134, 1.857, 5.559], [6.098, 8.596, 7.937], [9.335, 0.59, 6.771], [1.729, 8.76, 3.267], [9.681, 6.318, 3.086], [7.704, 3.299, 6.652], [2.936, 6.894, 0.732], [5.184, 8.243, 4.939], [0.813, 0.969, 2.993], [8.191, 8.209, 10.17], [7.715, 2.978, 9.698], [5.251, 7.677, 0.002], [0.257, 6.904, 0.795], [7.633, 6.031, 1.078], [8.898, 8.396, 7.198], [3.085, 7.317, 6.493], [9.64, 4.624, 0.202], [7.848, 6.859, 4.821], [7.496, 3.837, 2.644], [6.419, 9.983, 0.464], [3.784, 9.859, 9.857], [4.152, 9.598, 2.222], [4.152, 4.272, 5.516], [5.704, 2.267, 5.47], [10.453, 4.041, 4.941], [9.322, 9.327, 4.371], [10.094, 2.985, 8.055], [5.988, 0.929, 3.031], [3.167, 5.568, 8.842], [1.898, 4.399, 7.074], [2.07, 6.204, 3.957], [3.468, 2.025, 6.798], [8.39, 5.671, 8.312], [0.636, 6.403, 8.855], [8.571, 1.023, 1.643], [0.36, 1.565, 10.32], [1.907, 4.171, 0.636], [2.746, 3.341, 3.519], [6.844, 0.106, 6.222], [1.324, 9.448, 5.869], [5.833, 0.892, 8.546], [6.109, 5.875, 6.385], [1.344, 0.44, 8.177], [5.086, 5.739, 3.317], [3.931, 10.031, 6.913], [5.341, 2.25, 0.654], [9.476, 9.168, 1.877], [10.309, 3.471, 2.408], [8.64, 0.119, 9.159], [1.726, 9.532, 0.732], [3.052, 1.356, 1.382], [3.341, 0.668, 4.484]], "Sn": [[9.262, 6.509, 9.9], [2.199, 0.694, 10.002]], "Zn": [[5.706, 9.608, 3.727], [7.92, 6.735, 6.763], [6.112, 4.859, 1.857]]}}, "run_times": ["melt and quench on the learned potential PET-MAD-S 1.6 (with VASP's single points, to correct its pressure), 6 runs (97 to 102 atoms): 1,795 to 9,008 s each on 16 vCPUs (AMD EPYC, Intel Xeon).", "r²SCAN+rVV10 relaxation in VASP, 6 runs (97 to 102 atoms): 881 to 4,654 s each on 16 vCPUs (AMD EPYC, Intel Xeon).", "r²SCAN response to a field in VASP, 4 runs (97 to 98 atoms): 1,165 to 3,365 s each on 16 vCPUs (AMD EPYC, Intel Xeon).", "r²SCAN+rVV10 force constants in VASP, 4 runs (97 to 98 atoms): 1,291 to 2,692 s each on 16 vCPUs (AMD EPYC).", "r²SCAN+rVV10 elastic constants in VASP, 6 runs (97 to 102 atoms): 2,093 to 2,603 s each on 16 vCPUs (AMD EPYC, Intel Xeon).", "HSE06 levels in VASP, 4 runs (97 to 98 atoms): 289 to 401 s each on 16 vCPUs (AMD EPYC).", "r²SCAN optical spectrum in VASP, 4 runs (97 to 98 atoms): 1,434 to 2,786 s each on 16 vCPUs (AMD EPYC, Intel Xeon)."]}